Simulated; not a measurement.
{"step": "HCOO* → CO2* + H*", "face": "Co(0001)", "about": "Part of a network of reactions for the thermal atomic layer deposition of Co on itself. The slab was cut from the crystal at rev-vdW-DF2's lattice (a = 2.478, c = 4.003 Å), and is 6.0 Å thick, with its lowest 50% of atoms held. It's a magnet in rev-vdW-DF2, with up to 1.7 μB on an atom, and the learned potentials that proposed its structures take no spin. In rev-vdW-DF2's tests of this slab with Cl, CO and an adatom, a finer k-mesh than the energies' moved an energy of adsorption by up to 0.02 eV (1.2%), a wider cell (where the site was the same) by 0.01 eV (0.7%), and more held layers by 0.02 eV (0.9%), where the percentages are of those energies' mean size. r²SCAN+rVV10 makes the clean slab a stronger magnet than rev-vdW-DF2 does (1.80 μB an atom against 1.67), and can stand apart on it: counted from CH₄ and H₂, it puts a C atom 0.67 eV higher, against at most 0.13 on the pure metals without spin.", "method": "Plane-wave PAW DFT in our DFT code. rev-vdW-DF2 made the structures and vibrations, from starts that learned potentials proposed, and r²SCAN+rVV10, optB88-vdW and RPBE are single points on those structures. optB88-vdW is close kin to rev-vdW-DF2, so their agreement shows little, and RPBE has no dispersion, so it binds large fragments too weakly. A star marks what is adsorbed. Each fragment is alone in its cell on a clean face, where a film that grows is crowded and rough. Energies are electronic, with no zero-point energy unless they say so. The slab is Co64, with its lowest 32 atoms held, in a cell of 0.85 nm² by 22.5 Å, with a dipole correction. Its k-mesh is 2×2 shifted for structures and 3×3 shifted for energies, which are extrapolated from a Gaussian smearing of 0.2 eV. Each energy had a search for lower electronic states. rev-vdW-DF2's also tested for a magnet, and the other methods have spin only where it found one. Wavenumbers are with the slab held still, so by the reduced mass the stretch of a bond to one of its atoms is too low, by up to about half where that atom is much the lighter. Reactants and products are each at their lowest found, and apart, from runs that aren't among those timed here. Atoms count as bonded within 1.22 times the sum of their covalent radii plus 0.1 Å, and hollows of different stacking aren't told apart.", "search": "The learned potential PET-MAD began 18 scans and 40 guesses with the bonds half made, and refined the lowest, which it also tried at 24 other places. Another learned potential climbed from 32 copies of the lowest tops. DFT tried 3 of the lowest paths, and a lower one may exist. Moves between sites and conformers are taken to be faster than the step. One calculator jumped between all these structures, which is the likely cause of any warning on its trajectory's energy.", "known_errors": ["Against 15 barriers of small molecules on Ru, Rh, Ir and NiAl, derived from measurements (three are those of functionals that match molecular beams, one of them RPBE), the mean absolute error was 0.41 eV (46% of the mean size) in rev-vdW-DF2, 0.50 (55%) in r²SCAN+rVV10, 0.35 (39%) in optB88-vdW and 0.16 (18%) in RPBE. On average rev-vdW-DF2 put the 7 from the gas 0.56 eV (77%) too low, the 5 splittings on the surface 0.29 eV (31%) too low and the 3 recombinations 0.28 eV (22%) too high. In rev-vdW-DF2, 29 differences between them of over 0.2 eV (0.87 on average) were 58% off, and 86% had the right sign. So rev-vdW-DF2 missed our pass mark (0.2 eV and 25%, with differences under 50% off and 85% right in sign). RPBE met it. Trends between faces are barely tested. No measured case had a halogen, a precursor or a large ligand, or was on Mo or a silicide.", "A random 162 steps were searched again on PET-MAD alone, about three times as hard and from another seed. In rev-vdW-DF2 its top was over 0.1 eV lower (about 14% of a typical barrier) in 24, and that much higher in 11. Only 10 of the lower ones were converged saddles that lead to the products, and those were at most 0.5 eV lower.", "As a test of the program alone, VASP made r²SCAN+rVV10 single points on the same structures for 1099 steps of smaller fragments without spin. Its barriers differed from our DFT code's by a mean 0.004 eV (0.6% of their mean size), and by at most 0.03."], "outcome": "The top is a saddle that was converged on DFT's forces, with a negative curvature along its mode. DFT relaxations from its two sides gave the structures before and after it. Those could stop at 0.05 eV/Å, so either may be a shelf and no true minimum.", "top_above_the_reactants_eV": {"rev-vdW-DF2": 0.87, "r²SCAN+rVV10": 0.9, "optB88-vdW": 1.0, "RPBE": 1.07, "range": "0.20 eV, 21% of their mean size (0.13 eV without RPBE)"}, "reaction_energy_eV": {"rev-vdW-DF2": 0.27, "r²SCAN+rVV10": 0.3, "optB88-vdW": 0.31, "RPBE": -0.19, "range": "0.50 eV, 187% of their mean size (0.04 eV without RPBE)", "signs": "differ, but only by RPBE's"}, "rates": {"about": "By transition-state theory, at kT/h over the highest in free energy of the top and the two sides, with no tunnelling, diffusion or count of equivalent paths. Where two fragments meet, a constant is per site, and is to be multiplied by both coverages. The adsorbate's atoms vibrate harmonically on a rigid slab, with imaginary modes and those under 50 cm⁻¹ raised to that, which understates the entropy of what is loosely bound.", "°C": [200, 300, 400], "forward": {"rev-vdW-DF2_zero_point_change_to_the_top_eV": -0.18, "rev-vdW-DF2_prefactor_over_the_top_at_300_°C_per_s": "4.8e+12", "log10_rate_constant_per_s": {"rev-vdW-DF2": [5.3, 6.6, 7.6], "r²SCAN+rVV10": [4.9, 6.3, 7.3], "optB88-vdW": [3.9, 5.5, 6.6], "RPBE": [3.2, 4.9, 6.1], "range": [2.1, 1.7, 1.5], "range_without_RPBE": [1.4, 1.1, 1.0]}}, "backward": {"rev-vdW-DF2_zero_point_change_to_the_top_eV": -0.06, "rev-vdW-DF2_prefactor_over_the_top_at_300_°C_per_s": "4.9e+10", "log10_rate_constant_per_s": {"rev-vdW-DF2": [4.9, 5.9, 6.6], "r²SCAN+rVV10": [4.8, 5.9, 6.6], "optB88-vdW": [4.0, 5.2, 6.0], "RPBE": [-2.1, 0.1, 1.7], "range": [7.0, 5.8, 4.9], "range_without_RPBE": [0.9, 0.7, 0.6]}}}, "in_rev-vdW-DF2": {"apart": {"HCOO*": "O to 1 Co (×2)", "H*": "H to 3 Co", "CO2*": "no bond to the slab"}, "along_the_path": {"before": {"eV_against_the_top_on_the_structures_mesh": -0.85, "parting_C2–H3_Å": 1.1, "bonded": "O to 1 Co (×2)"}, "top": {"eV_against_the_top_on_the_structures_mesh": 0.0, "parting_C2–H3_Å": 1.52, "bonded": "O to 1 Co (×2); C to 3 Co; H to 1 Co"}, "after": {"eV_against_the_top_on_the_structures_mesh": -0.46, "parting_C2–H3_Å": 2.62, "bonded": "O to 1 Co (×2); C to 3 Co; H to 3 Co"}}, "at_the_top": {"bonds_to_the_slab_Å": {"O1–Co(s)": [2.02], "C2–Co(s)": [1.96, 2.25, 2.27], "H3–Co(s)": [1.55], "O4–Co(s)": [2.01]}, "own_bonds_Å": {"O1–C2": 1.29, "C2–O4": 1.29}, "bader_charge_e": -0.93, "bader_charges_e": {"O1": -1.06, "C2": 1.26, "H3": -0.06, "O4": -1.06}, "work_function_eV": {"clean": 5.21, "with_it": 5.58}, "d_band_centre_of_the_bonded_atoms_when_clean_eV": -1.39, "moment_of_the_cell_μB": {"clean": 106.89, "with_it": 106.21}, "largest_move_of_a_slab_atom_Å": 0.1, "wavenumbers_cm-1": "663i 72 169 192 259 293 575 647 674 1079 1356 1729", "structure_Å": "O1 0.00 0.00 1.99; C2 -1.15 -0.43 1.62; H3 -1.17 -1.96 1.54; O4 -2.29 0.03 1.99; Co(s) 0.12 0.60 0.07; Co(s) -1.18 -1.58 0.03; Co(s) -2.47 0.60 0.08"}}, "run_times": ["a search for a fragment's poses with the learned potential PET-MAD (68 atoms): 554 s on 16 vCPUs (AMD EPYC).", "a search for a step's saddles with the learned potential PET-MAD (68 atoms): 815 s on 16 vCPUs (AMD EPYC).", "rev-vdW-DF2 search for a saddle and its ends in our DFT code, with the learned potential PET-MAD choosing the steps, 2 runs (68 atoms): 764 to 930 s each on 16 vCPUs (AMD EPYC, Intel Xeon).", "rev-vdW-DF2 relaxation of a slab in our DFT code (64 atoms): 82 s on 16 vCPUs (Intel Xeon).", "rev-vdW-DF2 single point on a slab in our DFT code, with a search for lower electronic states, 3 runs (64 to 68 atoms): 138 to 358 s each on 16 vCPUs (Intel Xeon).", "r²SCAN+rVV10 single point on a slab in our DFT code, with a search for lower electronic states, 2 runs (64 to 68 atoms): 241 to 324 s each on 16 vCPUs (AMD EPYC).", "optB88-vdW single point on a slab in our DFT code, with a search for lower electronic states, 2 runs (64 to 68 atoms): 277 to 629 s each on 16 vCPUs (Intel Xeon).", "RPBE single point on a slab in our DFT code, with a search for lower electronic states, 2 runs (64 to 68 atoms): 124 to 125 s each on 16 vCPUs (AMD EPYC).", "searches for saddles and their ends with a learned potential, and not DFT (68 atoms): 25 s on one shared H100.", "rev-vdW-DF2 force constants of an adsorbate by finite differences in our DFT code (68 atoms): 442 s on 16 vCPUs (AMD EPYC)."]}